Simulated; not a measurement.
{"material": "La(111) on LaOBr(001) (matlockite structure)", "family": "metal films on oxides and halides", "design": {"metal": "La(111)", "substrate": "LaOBr(001)"}, "interface": "La(111) on LaOBr(001) (matlockite structure)", "metal_structure": "fcc", "model": "A clean film on a clean face, at 0 K. It is strained to a common cell with at least six of its atoms to a layer, and never to a smaller one or a multiple of that, even where the two lattices match, so it usually meets the face at many different sites. The work of adhesion is the work to part them, or twice the metal's surface energy if that is less. The contact angle follows from it by the Young–Dupré equation.", "method": "r²SCAN+rVV10 with PAW at 450 eV, in the DFT code. The learned potential PET-MAD searched for the face's reconstruction and the film's placing, and DFT relaxed the lowest that it found, with the ceramic's lower half held and the film's outer layers rigid. There is no dipole correction. Each material's crystal and surface energy, and an insulator's band edges, were calculated once beforehand, and aren't among this design's timed runs.", "check_against_measurements": {"summary": "The work of adhesion was compared with published wetting, mostly read at second hand (Harding 1970, Ogino 1973, Li 1992, Gladkikh 2015, and others). Nearly all is of liquid drops, whose works were divided by 0.78, the median ratio of the liquids' measured tensions to the calculated surface energies. On 46 pairs, changes were 0.73 J/m² off, against 0.84 for predicting none, but changes of substrate alone were no better than predicting none, and Fe, Co and Ni on silica came out about 1 J/m² too low. So the least change is supported only for a change of metal. A single contact angle, fitted to all pairs, does better, at 0.60. Pairs that reacted in the laboratory were left out, though some are allowed here, such as Ti on MgO. The angle was not scored, and the height and the barrier are unchecked. Three pairs that were found later, on Y₂O₃ and BaTiO₃, were missed by 0.4 to 0.6 J/m², and leave those figures nearly as they are. Only 16 of the listed crystals were compared, so the rest are unchecked, as are films of Sb, Bi and compounds.", "properties": {"work of adhesion": {"bar": "missed, with an error in a change of 0.73 J/m² where at most 0.45 was allowed, and 73% of signs right where 80% were needed", "least_change_taken_as_resolved": "0.8 J/m²"}}, "failed": {"a work of adhesion's change between two substrates": "an error in a change of 0.68 J/m², against a bar of 0.45 and 0.60 for predicting no change"}}, "warnings": ["A barrier below about 1 eV may be no barrier at all, since r²SCAN's Fermi level stops near its own conduction edge, which lies up to 0.8 eV below HSE06's."], "work_of_adhesion_J_per_m2": 0.57, "work_to_part_J_per_m2": 0.57, "work_to_part_before_sides_relax_J_per_m2": 0.64, "work_to_part_by_PET_MAD_J_per_m2": 0.55, "given_back_as_sides_relax_J_per_m2": {"film": 0.03, "ceramic": 0.03}, "contact_angle_degrees": 109, "metal_surface_energy_J_per_m2": 0.85, "ceramic_surface_energy_mean_of_both_faces_J_per_m2": 0.23, "first_layer_above_highest_ceramic_atom_angstrom": 2.63, "first_layer_to_nearest_ceramic_atom": {"La–Br": {"least_angstrom": 3.02, "mean_angstrom": 3.25, "film_atoms": 12, "film_atoms_near_the_least": 10, "near_means_within_angstrom": 0.35}, "La–La": {"least_angstrom": 4.43, "mean_angstrom": 4.61, "film_atoms": 12, "film_atoms_near_the_least": 10, "near_means_within_angstrom": 0.35}, "La–O": {"least_angstrom": 5.3, "mean_angstrom": 5.58, "film_atoms": 12, "film_atoms_near_the_least": 7, "near_means_within_angstrom": 0.35}}, "in_the_top_angstrom_of_a_cell_of_the_bare_face": "1 Br", "area_angstrom2": 137.3, "film_principal_strains": [0.0298, -0.0618], "angle_as_laid_between_film_shortest_in_plane_bond_and_face_shortest_repeat_degrees": 5.7, "k_mesh": [3, 2, 1], "electron_barrier_with_HSE06_edges_eV": 0.58, "ceramic_HSE06_gap_on_its_mesh_eV": 5.18, "barrier_range_over_the_middle_atoms_eV": 0.09, "barrier_definition": "The bulk's HSE06 conduction edge, lined up on the electrostatic potential at the slab's middle atoms, less the slab's r²SCAN+rVV10 Fermi level. The range is the span of those atoms' line-ups. That span is between single sites of a thin, relaxed slab, and isn't the mean's error. In 173 test designs the innermost atoms alone moved the mean by at most about 0.25 eV.", "bulk_HSE06_and_r2SCAN_edges_seconds_on_16_CPUs": 27, "crystals": ["LaOBr is indexed in P4/nmm, with a = 4.143 Å, c = 7.410 Å, as DFT relaxed it. It started from the Crystallography Open Database's entry 1530049, which PET-MAD relaxed first."], "structure_relaxed_by_PET_MAD": {"cell_angstrom": [[4.143, 8.287, 0.0], [-12.43, 8.287, 0.0], [0.0, 0.0, 35.932]], "elements": ["Br", "Br", "Br", "Br", "Br", "Br", "Br", "Br", "La", "La", "La", "La", "La", "La", "La", "La", "O", "O", "O", "O", "O", "O", "O", "O", "O", "O", "O", "O", "O", "O", "O", "O", "La", "La", "La", "La", "La", "La", "La", "La", "Br", "Br", "Br", "Br", "Br", "Br", "Br", "Br", "Br", "Br", "Br", "Br", "Br", "Br", "Br", "Br", "La", "La", "La", "La", "La", "La", "La", "La", "O", "O", "O", "O", "O", "O", "O", "O", "O", "O", "O", "O", "O", "O", "O", "O", "La", "La", "La", "La", "La", "La", "La", "La", "Br", "Br", "Br", "Br", "Br", "Br", "Br", "Br", "La", "La", "La", "La", "La", "La", "La", "La", "La", "La", "La", "La", "La", "La", "La", "La", "La", "La", "La", "La", "La", "La", "La", "La", "La", "La", "La", "La", "La", "La", "La", "La", "La", "La", "La", "La", "La", "La", "La", "La", "La", "La", "La", "La", "La", "La", "La", "La"], "positions_angstrom": [[-6.217, 8.285, 5.5], [-6.217, 12.428, 5.5], [-2.073, 4.141, 5.5], [-2.073, 8.285, 5.5], [-2.073, 12.428, 5.5], [-10.36, 8.285, 5.5], [2.07, 4.141, 5.5], [2.07, 8.285, 5.5], [-8.289, 10.357, 7.087], [-8.289, 14.5, 7.087], [-4.145, 6.213, 7.087], [-4.145, 10.357, 7.087], [-8.289, 6.213, 7.087], [-0.002, 2.07, 7.087], [-0.002, 6.213, 7.087], [-0.002, 10.357, 7.087], [-8.289, 8.285, 8.278], [-8.289, 12.429, 8.278], [-4.146, 4.142, 8.278], [-4.146, 8.285, 8.278], [-4.146, 12.429, 8.278], [4.141, 8.285, 8.278], [-0.002, 4.142, 8.278], [-0.002, 8.285, 8.278], [-6.217, 10.357, 8.278], [-6.217, 14.5, 8.278], [-2.074, 6.214, 8.278], [-2.074, 10.357, 8.278], [-6.217, 6.214, 8.278], [-10.361, 10.357, 8.278], [2.07, 6.214, 8.278], [-2.074, 2.07, 8.278], [-6.217, 8.285, 9.472], [-6.217, 12.429, 9.472], [-2.074, 4.142, 9.472], [-2.074, 8.285, 9.472], [-2.074, 12.429, 9.472], [-10.36, 8.285, 9.472], [2.07, 4.142, 9.472], [2.07, 8.285, 9.472], [-8.287, 10.359, 10.97], [-8.287, 14.502, 10.97], [-4.143, 6.215, 10.97], [-4.143, 10.359, 10.97], [-8.287, 6.215, 10.97], [-0.0, 2.072, 10.97], [0.0, 6.215, 10.97], [-0.0, 10.359, 10.97], [-6.221, 8.316, 13.097], [-6.217, 12.446, 13.111], [-2.061, 4.158, 13.064], [-2.07, 8.318, 13.066], [-6.224, 4.17, 13.075], [-10.353, 8.286, 13.106], [2.093, 4.148, 13.09], [2.092, 8.287, 13.072], [-8.285, 10.374, 14.514], [-8.284, 14.509, 14.509], [-4.139, 6.258, 14.442], [-4.137, 10.399, 14.485], [-8.282, 6.239, 14.51], [0.013, 2.074, 14.469], [0.02, 6.241, 14.446], [0.009, 10.381, 14.437], [-8.278, 8.305, 15.791], [-8.284, 12.442, 15.8], [-4.136, 4.181, 15.701], [-4.125, 8.33, 15.756], [-4.124, 12.458, 15.779], [4.144, 8.292, 15.791], [0.016, 4.169, 15.709], [0.016, 8.318, 15.731], [-6.2, 10.381, 15.795], [-6.217, 14.516, 15.802], [-2.058, 6.262, 15.701], [-2.047, 10.395, 15.743], [-6.184, 6.249, 15.756], [-10.364, 10.363, 15.772], [2.074, 6.235, 15.773], [-2.066, 2.08, 15.712], [-6.184, 8.309, 16.902], [-6.2, 12.447, 16.922], [-2.067, 4.18, 16.796], [-2.048, 8.326, 16.854], [-2.028, 12.463, 16.876], [-10.365, 8.3, 16.923], [2.052, 4.157, 16.894], [2.06, 8.316, 16.89], [-8.38, 10.314, 18.588], [-8.367, 14.419, 18.756], [-3.98, 6.254, 18.627], [-4.001, 10.451, 18.671], [-8.212, 6.238, 18.538], [-0.132, 2.158, 18.54], [-0.084, 6.25, 18.567], [0.137, 10.464, 18.614], [-1.735, 3.697, 21.079], [1.763, 8.857, 21.931], [1.752, 5.66, 21.118], [-5.273, 5.703, 21.488], [-1.483, 10.526, 21.314], [-1.759, 7.148, 21.24], [-8.058, 8.23, 21.051], [-4.501, 12.721, 21.145], [-5.024, 9.313, 21.518], [-10.779, 10.456, 21.116], [-7.155, 15.6, 21.749], [-7.735, 12.097, 21.149], [-0.235, 5.342, 24.089], [-0.646, 1.816, 24.15], [3.329, 6.488, 24.31], [-3.486, 7.286, 24.266], [-3.605, 3.835, 24.148], [-0.005, 8.462, 24.387], [-6.483, 9.759, 24.12], [-6.826, 6.113, 24.062], [-2.849, 10.838, 24.026], [-9.744, 11.541, 24.283], [-9.833, 8.107, 24.364], [-6.034, 12.898, 24.402], [1.288, 7.207, 27.412], [0.942, 3.754, 27.412], [0.597, 0.301, 27.412], [-1.82, 9.279, 27.412], [-2.165, 5.826, 27.412], [-2.51, 2.373, 27.412], [-4.927, 11.35, 27.412], [-5.273, 7.897, 27.412], [-5.618, 4.445, 27.412], [-8.035, 13.422, 27.412], [-8.38, 9.969, 27.412], [-8.726, 6.516, 27.412], [-1.244, 3.984, 30.432], [2.554, 8.818, 30.432], [2.208, 5.365, 30.432], [-4.352, 6.056, 30.432], [-0.554, 10.89, 30.432], [-0.899, 7.437, 30.432], [-7.46, 8.128, 30.432], [-3.661, 12.962, 30.432], [-4.007, 9.509, 30.432], [-10.567, 10.199, 30.432], [-6.769, 15.033, 30.432], [-7.114, 11.58, 30.432]]}, "structure_relaxed_by_DFT": {"cell_angstrom": [[4.143, 8.287, 0.0], [-12.43, 8.287, 0.0], [0.0, 0.0, 35.932]], "elements": ["Br", "Br", "Br", "Br", "Br", "Br", "Br", "Br", "La", "La", "La", "La", "La", "La", "La", "La", "O", "O", "O", "O", "O", "O", "O", "O", "O", "O", "O", "O", "O", "O", "O", "O", "La", "La", "La", "La", "La", "La", "La", "La", "Br", "Br", "Br", "Br", "Br", "Br", "Br", "Br", "Br", "Br", "Br", "Br", "Br", "Br", "Br", "Br", "La", "La", "La", "La", "La", "La", "La", "La", "O", "O", "O", "O", "O", "O", "O", "O", "O", "O", "O", "O", "O", "O", "O", "O", "La", "La", "La", "La", "La", "La", "La", "La", "Br", "Br", "Br", "Br", "Br", "Br", "Br", "Br", "La", "La", "La", "La", "La", "La", "La", "La", "La", "La", "La", "La", "La", "La", "La", "La", "La", "La", "La", "La", "La", "La", "La", "La", "La", "La", "La", "La", "La", "La", "La", "La", "La", "La", "La", "La", "La", "La", "La", "La", "La", "La", "La", "La", "La", "La", "La", "La"], "positions_angstrom": [[-6.217, 8.285, 5.5], [-6.217, 12.428, 5.5], [-2.073, 4.141, 5.5], [-2.073, 8.285, 5.5], [-2.073, 12.428, 5.5], [-10.36, 8.285, 5.5], [2.07, 4.141, 5.5], [2.07, 8.285, 5.5], [-8.289, 10.357, 7.087], [-8.289, 14.5, 7.087], [-4.145, 6.213, 7.087], [-4.145, 10.357, 7.087], [-8.289, 6.213, 7.087], [-0.002, 2.07, 7.087], [-0.002, 6.213, 7.087], [-0.002, 10.357, 7.087], [-8.289, 8.285, 8.278], [-8.289, 12.429, 8.278], [-4.146, 4.142, 8.278], [-4.146, 8.285, 8.278], [-4.146, 12.429, 8.278], [4.141, 8.285, 8.278], [-0.002, 4.142, 8.278], [-0.002, 8.285, 8.278], [-6.217, 10.357, 8.278], [-6.217, 14.5, 8.278], [-2.074, 6.214, 8.278], [-2.074, 10.357, 8.278], [-6.217, 6.214, 8.278], [-10.361, 10.357, 8.278], [2.07, 6.214, 8.278], [-2.074, 2.07, 8.278], [-6.217, 8.285, 9.472], [-6.217, 12.429, 9.472], [-2.074, 4.142, 9.472], [-2.074, 8.285, 9.472], [-2.074, 12.429, 9.472], [-10.36, 8.285, 9.472], [2.07, 4.142, 9.472], [2.07, 8.285, 9.472], [-8.287, 10.359, 10.97], [-8.287, 14.502, 10.97], [-4.143, 6.215, 10.97], [-4.143, 10.359, 10.97], [-8.287, 6.215, 10.97], [0.0, 2.072, 10.97], [0.0, 6.215, 10.97], [0.0, 10.359, 10.97], [-6.263, 8.286, 13.016], [-6.261, 12.42, 13.038], [-2.084, 4.111, 12.988], [-2.104, 8.267, 12.98], [-6.263, 4.134, 12.99], [-10.384, 8.261, 13.042], [2.059, 4.103, 13.032], [2.06, 8.237, 13.009], [-8.335, 10.32, 14.556], [-8.329, 14.444, 14.543], [-4.194, 6.198, 14.448], [-4.198, 10.345, 14.49], [-8.339, 6.194, 14.527], [-0.029, 2.008, 14.493], [-0.043, 6.16, 14.461], [-0.055, 10.309, 14.428], [-8.337, 8.256, 15.752], [-8.351, 12.385, 15.767], [-4.19, 4.092, 15.606], [-4.178, 8.267, 15.667], [-4.187, 12.41, 15.709], [4.089, 8.239, 15.724], [-0.046, 4.081, 15.697], [-0.056, 8.226, 15.663], [-6.263, 10.333, 15.721], [-6.278, 14.466, 15.762], [-2.108, 6.177, 15.637], [-2.106, 10.323, 15.65], [-6.251, 6.192, 15.661], [-10.427, 10.31, 15.778], [2.0, 6.15, 15.727], [-2.124, 2.011, 15.641], [-6.229, 8.253, 16.898], [-6.255, 12.395, 16.945], [-2.144, 4.089, 16.788], [-2.117, 8.258, 16.852], [-2.09, 12.394, 16.847], [-10.42, 8.238, 16.957], [1.991, 4.09, 16.933], [1.992, 8.236, 16.846], [-8.326, 10.294, 18.515], [-8.467, 14.475, 18.523], [-4.131, 6.131, 18.235], [-4.129, 10.394, 18.374], [-8.255, 6.207, 18.416], [-0.299, 1.981, 18.565], [-0.213, 6.046, 18.564], [-0.012, 10.272, 18.377], [-1.315, 4.048, 21.167], [2.15, 8.905, 21.223], [1.889, 5.59, 21.125], [-4.856, 5.995, 21.164], [-1.131, 10.812, 21.252], [-1.482, 7.358, 21.34], [-7.911, 8.126, 21.031], [-4.214, 12.76, 21.103], [-4.374, 9.318, 21.304], [-10.824, 10.116, 21.123], [-6.81, 15.067, 21.251], [-7.517, 11.761, 21.281], [-0.207, 5.677, 24.198], [-0.571, 2.136, 24.141], [3.378, 6.961, 24.112], [-3.259, 7.635, 24.343], [-3.497, 4.143, 24.09], [0.154, 9.042, 24.212], [-6.358, 9.792, 24.246], [-6.911, 6.271, 24.057], [-2.881, 11.063, 24.217], [-9.585, 11.722, 24.118], [-9.826, 8.384, 24.238], [-6.06, 13.182, 24.256], [1.208, 7.176, 27.229], [0.863, 3.723, 27.229], [0.517, 0.27, 27.229], [-1.9, 9.247, 27.229], [-2.245, 5.794, 27.229], [-2.59, 2.342, 27.229], [-5.007, 11.319, 27.229], [-5.352, 7.866, 27.229], [-5.698, 4.413, 27.229], [-8.115, 13.391, 27.229], [-8.46, 9.938, 27.229], [-8.805, 6.485, 27.229], [-1.324, 3.953, 30.249], [2.474, 8.787, 30.249], [2.129, 5.334, 30.249], [-4.432, 6.025, 30.249], [-0.634, 10.859, 30.249], [-0.979, 7.406, 30.249], [-7.539, 8.096, 30.249], [-3.741, 12.93, 30.249], [-4.086, 9.478, 30.249], [-10.647, 10.168, 30.249], [-6.849, 15.002, 30.249], [-7.194, 11.549, 30.249]]}, "notes_on_the_results": {"warnings": ["The ceramic itself would cleave for less than the work of adhesion, at 0.47 J/m²."]}, "run_times": ["search of a film's placings with PET-MAD (144 atoms): 93 s on 16 vCPUs (Intel Xeon).", "r²SCAN+rVV10 relaxation of a slab, 5 runs (48 to 144 atoms): 58 to 2,778 s each on 16 vCPUs (AMD EPYC).", "r²SCAN+rVV10 levels of a slab (144 atoms): 256 s on 16 vCPUs (Intel Xeon)."]}